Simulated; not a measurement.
{"formula": "LiMo6S8", "space_group": "R-3", "property": "plasma frequency and Fermi velocity", "method": {"name": "r²SCAN", "program": "The DFT code and BoltzTraP2 26.3.1", "known_error": "In our tests on 28 metals, its plasma frequencies missed the measured ones by 13% in the median and were mostly too high, most of all in the magnets Fe and FeSn, at 1.7 and 2.6 times the measured."}, "notes": ["BoltzTraP2 interpolated the bands from 1136 irreducible k-points. The sums over the Fermi surface are at 300 K, without spin–orbit coupling. The plasma frequency is Drude's, unscreened. All electrons are taken to have one mean free path λ, which isn't calculated. Correlations that make electrons heavier are left out.", "The remaining notes are on the crystal's structure and ground state.", "A real form can lie above another if it is made at high pressure or temperature. DFT can also misrank two forms, as r²SCAN puts rutile above anatase, and hcp Co above bcc."], "structure": {"cell": {"a": 9.334, "c": 10.873}, "sites": [["Li", "3a", 0, 0, 0], ["Mo", "18f", 0.0139, 0.1723, 0.3928], ["S", "6c", 0, 0, 0.2213], ["S", "18f", 0.018, 0.3805, 0.2499]], "relaxed_in": "r²SCAN", "starting_structure": "a calculated one from the Materials Project"}, "values": {"plasma_frequency_eV": 1.81, "rms_fermi_velocity_1e5_m_per_s": 2.14, "resistivity_times_mean_free_path_1e-16_ohm_m2": 33.7, "lowest_plasma_frequency_eV": 1.69, "highest_plasma_frequency_eV": 2.01, "resistivity_times_mean_free_path_along_best_axis_1e-16_ohm_m2": 28.0, "resistivity_times_mean_free_path_along_worst_axis_1e-16_ohm_m2": 37.5}, "ground_state": {"method": "r²SCAN", "program": "dft", "energy_above_hull_meV_per_atom": 28, "magnetic_order": "none"}, "notes_on_the_results": {"notes": ["The plasma frequency is 1.69 eV in the ab plane and 2.01 along c, with a root mean square of 1.81. On their own k-mesh, these sums have 0.49 states per eV and atom at the Fermi level.", "The resistivity times λ is 37.5 × 10⁻¹⁶ Ω m² in the ab plane and 28.0 along c, with a harmonic mean of 33.7.", "The remaining notes are on the crystal's structure and ground state.", "Another structure of this formula, one from the Materials Project in space group P-1, lies 6 meV per atom below the crystal."]}, "run_times": {"this_property": ["r²SCAN single point with band energies, 7 runs (15 atoms, 196 k-points): from 9 s (bands at 46 k-points) to 40 s (bands at 1,136 k-points) on 16 vCPUs (AMD EPYC), summing to 2.4 min.", "BoltzTraP2, band interpolation and Boltzmann transport, 4 runs (15 atoms, 5 bands): from 3 s (46 irreducible k-points) to 9 s (1,136 irreducible k-points) on 4 vCPUs (AMD EPYC), summing to 19 s.", "Together these used 39 vCPU-minutes."]}}